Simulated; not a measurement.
{"material": "amorphous SiO₂/largely crystalline HfO₂ with an oxide layer of 75% Ge and 25% Ti", "family": "dipole layers between amorphous silica and largely crystalline hafnia", "design": {"dopant": "Ge", "codopant": "Ti", "share": 25}, "added_cations_1e14_per_cm2": {"Ge": 5.44, "Ti": 1.81}, "method": "Learned potentials made this structure. NEP89 quenched the two films, and PET-MAD relaxed them, and then, with every mass set to 25 u, melted the middle of the stack at 5000 K, held it at 3200 K for 4.5 ps, cooled it to 1400 K in 9 ps and then to 100 K, and relaxed it. r²SCAN at 500 eV (PAW, Γ point, dipole correction) then relaxed it for up to 12 steps, towards 0.12 eV/Å. Atoms tagged 0 stayed where the potentials put them, and those tagged 2 moved as one body. The undoped stacks' and crystalline oxides' values were calculated beforehand in the DFT code, with the same PAW files. A threshold shift is the vacuum step of a blank, which is the same stack with a layer of HfO₂, less this stack's.", "check_against_measurements": "This method missed its check: for six elements, differences between mean shifts were 0.32 V off, where 0.25 was allowed and predicting no change gives 0.44. That supports a large change's direction, and not its size. The other quantities are unchecked. No measured shift was compared for Ge. Measured with Ti alone, in other stacks: about +0.25 V for 1 nm of its oxide (Maeng et al., Applied Physics Letters 96, 082905, 2010).", "limits": "There is no silicon channel, gate metal or fixed charge, and the layer was put at the interface by hand. The potentials have no explicit long-range electrostatics. PET-MAD's energies favour large dipoles more than r²SCAN's do, so it probably exaggerates differences between layers. The slab's free faces can set its gap. The melt's height is fixed by an assumed volume for each oxide, which the added thickness mostly repeats.", "note": "This is one small glass. Its step scatters from glass to glass by 0.6 to 1.2 V, depending on the layer, so only the mean of many is a prediction. A state's shares are as the DFT code divides it among the atoms, and another division would give other shares.", "zero_of_the_shifts": "The blank only adds HfO₂ to HfO₂, which should shift nothing, yet its vacuum step lies 0.26 ± 0.05 V from that of the stack with no layer, for an unknown cause. So the zero of these shifts is unsure by about that much, and those from the blank were mostly more negative than the measured ones. This layer's mean shift is negative from the blank and positive from the stack with no layer, so the calculation doesn't show which way it moves a threshold.", "threshold_shift_of_all_cells_V": {"mean": -0.03, "standard_error": 0.064, "cells": 124, "mean_from_the_stack_with_no_layer": 0.237}, "r2SCAN": {"vacuum_step_hafnia_less_silica_eV": -1.261, "slab_gap_eV": 2.823, "highest_filled_state_shares": {"O": 0.95, "Si": 0.0, "Hf": 0.04, "Ti": 0.0, "Ge": 0.0}, "lowest_empty_state_shares": {"O": 0.25, "Si": 0.0, "Hf": 0.02, "Ti": 0.7, "Ge": 0.03}, "threshold_shift_V": -0.563, "largest_force_left_eV_per_angstrom": 0.118, "dopants": {"Ge": {"effective_coordination_number": 4.06, "oxygen_bond_angstrom": 1.76, "share_of_its_oxygens_on_Si": 0.38, "share_of_its_oxygens_on_Hf": 0.5}, "Ti": {"effective_coordination_number": 3.91, "oxygen_bond_angstrom": 1.816, "share_of_its_oxygens_on_Si": 0.25, "share_of_its_oxygens_on_Hf": 0.5}}, "Si_O_Si_bridges": 41, "oxygens_on_one_Si": 14, "O_O_bonds": 0}, "structure_from_the_learned_potentials": {"cell_angstrom": [10.5, 10.5, 29.0], "elements": "O Si O O O O O O Si Si O O O Si O O O Si O O Si O O O Si Si O Si Si Si Si O O O O O O Si Si O Si O Si O O O O O Si Si O O O Si O O O Si O O Si O Si O O Si Si O O O O O Hf O O O Hf O O O O O O O O O Hf O Hf O O O O O O O Hf O O O O O Hf O Hf O O O Hf O Hf Hf Hf O O O Hf O Hf Hf O O O Hf Hf O Hf O Hf O O Hf O O O Hf O Hf Hf Hf O Hf O O Ti O O O O O O O O O Ge Ti O O O Ge O Ge Ge O O Ge O Ge", "tags": "110000110001111101010001101100011000100010010101110001001001010101101000212111222211222212122122111221111212222212121111211221222122111112122111111111111111111111111111", "positions_angstrom": [[0.815, 6.55, 11.374], [0.723, 1.222, 9.212], [7.84, 9.416, 5.643], [8.157, 5.403, 7.433], [1.144, 0.239, 5.89], [3.814, 4.537, 5.631], [6.144, 9.028, 10.431], [6.459, 0.992, 9.77], [5.002, 1.686, 6.166], [2.759, 5.348, 6.593], [5.724, 2.92, 5.42], [5.151, 3.205, 10.185], [4.085, 10.277, 9.497], [2.966, 10.149, 10.665], [3.175, 4.548, 11.236], [7.821, 10.283, 11.989], [7.448, 3.324, 8.941], [6.461, 6.239, 13.041], [1.737, 1.59, 8.012], [2.498, 8.6, 10.875], [8.158, 5.497, 5.805], [0.932, 2.723, 5.692], [3.029, 6.828, 6.012], [9.262, 4.547, 10.016], [6.679, 9.119, 11.957], [9.995, 9.21, 8.696], [10.035, 8.62, 10.205], [9.91, 3.373, 11.008], [6.322, 9.556, 6.209], [4.019, 7.942, 6.627], [8.679, 4.283, 8.483], [5.207, 5.771, 9.99], [7.018, 7.548, 12.249], [1.177, 5.092, 6.492], [6.14, 9.698, 7.827], [0.122, 8.522, 5.647], [1.071, 0.443, 15.052], [4.744, 5.787, 8.489], [5.435, 4.437, 5.874], [9.903, 0.354, 8.745], [4.785, 4.567, 11.003], [5.652, 0.36, 5.549], [0.051, 3.935, 6.27], [3.422, 6.486, 16.105], [9.838, 3.474, 7.665], [5.714, 4.988, 12.266], [8.956, 8.503, 7.683], [1.591, 0.375, 10.265], [0.096, 9.919, 14.227], [6.116, 2.426, 9.11], [4.578, 7.365, 8.064], [5.369, 8.294, 5.796], [9.338, 4.465, 5.316], [8.358, 1.108, 12.783], [8.583, 6.984, 5.405], [2.973, 9.179, 6.537], [0.3, 2.536, 9.98], [1.333, 9.26, 6.494], [5.412, 1.902, 7.711], [4.152, 0.8, 14.785], [9.041, 8.372, 6.061], [7.227, 1.807, 13.721], [1.845, 1.586, 6.392], [8.929, 2.314, 11.798], [5.596, 4.886, 7.436], [7.216, 2.551, 15.176], [5.705, 10.116, 9.332], [3.397, 1.702, 5.983], [9.439, 0.482, 13.804], [3.217, 5.222, 8.176], [0.969, 8.95, 8.05], [6.674, 5.241, 5.176], [6.499, 7.734, 23.398], [4.14, 2.469, 20.246], [10.455, 5.996, 23.772], [7.194, 0.363, 19.085], [0.048, 7.133, 16.425], [1.294, 2.735, 19.714], [2.397, 9.492, 23.819], [5.202, 9.483, 23.768], [2.716, 4.237, 21.995], [10.496, 4.248, 21.808], [7.152, 8.25, 19.105], [6.374, 2.732, 18.975], [2.398, 5.986, 23.813], [7.972, 0.738, 22.007], [6.498, 0.735, 23.395], [7.644, 9.488, 23.824], [10.486, 4.246, 19.421], [0.002, 0.739, 21.811], [9.456, 0.276, 18.148], [10.448, 2.499, 23.762], [2.721, 0.737, 22.004], [1.556, 7.843, 17.802], [5.252, 7.729, 21.81], [7.974, 7.742, 22.014], [3.015, 9.549, 18.263], [6.194, 6.711, 17.22], [4.382, 9.547, 19.931], [5.245, 4.234, 21.802], [2.392, 2.491, 23.814], [4.306, 0.855, 17.925], [5.354, 0.967, 19.639], [0.737, 5.313, 17.645], [4.285, 2.051, 16.246], [0.004, 7.753, 21.819], [8.609, 4.274, 18.399], [7.968, 4.243, 22.002], [3.836, 5.986, 22.285], [7.639, 2.488, 23.813], [9.086, 5.992, 22.298], [1.248, 4.24, 23.391], [2.579, 5.868, 18.317], [5.251, 0.73, 21.807], [9.444, 7.928, 18.123], [5.201, 5.979, 23.764], [5.418, 7.482, 19.802], [5.734, 3.173, 15.467], [0.367, 7.79, 19.726], [8.008, 6.232, 18.403], [5.197, 2.487, 23.76], [2.467, 5.721, 13.49], [7.48, 1.589, 16.449], [1.254, 7.742, 23.402], [1.248, 0.741, 23.396], [4.022, 5.936, 20.214], [3.837, 9.487, 22.29], [7.644, 5.985, 23.822], [9.081, 2.492, 22.288], [9.3, 2.338, 20.087], [10.454, 9.5, 23.782], [3.832, 2.488, 22.284], [1.392, 6.004, 19.939], [9.33, 6.141, 20.06], [4.278, 9.131, 16.565], [8.268, 2.152, 18.204], [9.418, 9.372, 20.264], [6.494, 4.236, 23.39], [0.442, 0.965, 19.614], [9.09, 9.492, 22.302], [2.722, 7.74, 22.006], [5.097, 4.172, 19.639], [1.678, 0.54, 17.835], [1.535, 9.524, 19.824], [1.04, 1.62, 16.489], [3.883, 4.364, 18.087], [8.51, 3.57, 15.24], [0.433, 4.026, 12.105], [0.004, 5.836, 14.821], [5.299, 6.742, 14.086], [3.936, 7.536, 18.424], [6.495, 5.75, 19.689], [10.272, 8.716, 15.28], [10.287, 2.494, 17.509], [4.059, 10.102, 13.557], [3.512, 6.896, 14.288], [3.445, 0.301, 12.076], [2.443, 2.685, 16.157], [0.56, 9.192, 12.829], [1.719, 5.205, 12.002], [7.764, 5.641, 13.731], [4.773, 7.497, 16.758], [8.887, 5.236, 14.974], [5.64, 9.538, 13.118], [8.655, 6.239, 16.438], [8.38, 9.525, 18.853], [3.154, 8.631, 13.951], [0.832, 8.29, 11.359]]}, "structure_after_r2SCAN": {"cell_angstrom": [10.5, 10.5, 29.0], "elements": "O Si O O O O O O Si Si O O O Si O O O Si O O Si O O O Si Si O Si Si Si Si O O O O O O Si Si O Si O Si O O O O O Si Si O O O Si O O O Si O O Si O Si O O Si Si O O O O O Hf O O O Hf O O O O O O O O O Hf O Hf O O O O O O O Hf O O O O O Hf O Hf O O O Hf O Hf Hf Hf O O O Hf O Hf Hf O O O Hf Hf O Hf O Hf O O Hf O O O Hf O Hf Hf Hf O Hf O O Ti O O O O O O O O O Ge Ti O O O Ge O Ge Ge O O Ge O Ge", "tags": "110000110001111101010001101100011000100010010101110001001001010101101000212111222211222212122122111221111212222212121111211221222122111112122111111111111111111111111111", "positions_angstrom": [[0.942, 6.378, 11.062], [0.753, 1.193, 9.218], [7.84, 9.416, 5.643], [8.157, 5.403, 7.433], [1.144, 0.239, 5.89], [3.814, 4.537, 5.631], [6.114, 8.939, 10.373], [6.509, 0.948, 9.754], [5.002, 1.686, 6.166], [2.759, 5.348, 6.593], [5.724, 2.92, 5.42], [5.198, 3.135, 10.202], [4.104, 10.312, 9.478], [2.998, 10.097, 10.646], [3.165, 4.353, 11.188], [7.935, 10.068, 11.816], [7.448, 3.324, 8.941], [6.582, 6.106, 13.0], [1.737, 1.59, 8.012], [2.576, 8.522, 10.729], [8.158, 5.497, 5.805], [0.932, 2.723, 5.692], [3.029, 6.828, 6.012], [9.265, 4.492, 10.026], [6.736, 8.97, 11.864], [9.995, 9.21, 8.696], [10.051, 8.538, 10.159], [9.94, 3.296, 10.973], [6.322, 9.556, 6.209], [4.019, 7.942, 6.627], [8.679, 4.283, 8.483], [5.171, 5.714, 10.0], [7.063, 7.391, 12.138], [1.177, 5.092, 6.492], [6.14, 9.698, 7.827], [0.122, 8.522, 5.647], [1.307, 0.179, 14.719], [4.744, 5.787, 8.489], [5.435, 4.437, 5.874], [9.903, 0.354, 8.745], [4.77, 4.484, 10.99], [5.652, 0.36, 5.549], [0.051, 3.935, 6.27], [3.679, 6.086, 15.846], [9.838, 3.474, 7.665], [5.622, 4.963, 12.296], [8.956, 8.503, 7.683], [1.606, 0.328, 10.277], [0.234, 9.664, 14.042], [6.146, 2.384, 9.105], [4.578, 7.365, 8.064], [5.369, 8.294, 5.796], [9.338, 4.465, 5.316], [8.484, 0.876, 12.622], [8.583, 6.984, 5.405], [2.973, 9.179, 6.537], [0.403, 2.553, 9.944], [1.333, 9.26, 6.494], [5.412, 1.902, 7.711], [4.37, 0.668, 14.804], [9.041, 8.372, 6.061], [7.319, 1.547, 13.525], [1.845, 1.586, 6.392], [9.037, 2.124, 11.684], [5.596, 4.886, 7.436], [7.452, 2.268, 14.976], [5.712, 10.093, 9.328], [3.397, 1.702, 5.983], [9.564, 0.222, 13.634], [3.217, 5.222, 8.176], [0.969, 8.95, 8.05], [6.674, 5.241, 5.176], [6.959, 7.281, 23.065], [4.583, 2.044, 19.926], [10.916, 5.542, 23.438], [7.618, -0.058, 18.809], [0.323, 6.823, 16.128], [1.719, 2.271, 19.382], [2.858, 9.038, 23.485], [5.662, 9.03, 23.434], [3.176, 3.783, 21.661], [10.957, 3.794, 21.475], [7.545, 7.83, 18.815], [6.735, 2.288, 18.594], [2.858, 5.532, 23.479], [8.432, 0.284, 21.674], [6.958, 0.281, 23.061], [8.104, 9.034, 23.491], [10.901, 3.769, 19.072], [0.463, 0.285, 21.478], [9.844, -0.156, 17.815], [10.908, 2.045, 23.429], [3.182, 0.283, 21.67], [1.874, 7.414, 17.436], [5.713, 7.275, 21.476], [8.435, 7.288, 21.68], [3.427, 9.169, 17.912], [6.402, 6.183, 17.19], [4.815, 9.107, 19.597], [5.705, 3.78, 21.469], [2.852, 2.037, 23.48], [4.64, 0.456, 17.67], [5.762, 0.511, 19.335], [1.098, 4.882, 17.308], [4.53, 2.001, 16.279], [0.465, 7.299, 21.485], [8.972, 3.829, 18.132], [8.429, 3.789, 21.668], [4.296, 5.532, 21.952], [8.099, 2.034, 23.48], [9.547, 5.538, 21.964], [1.708, 3.786, 23.058], [2.953, 5.411, 17.916], [5.711, 0.277, 21.474], [9.811, 7.496, 17.861], [5.661, 5.526, 23.43], [5.781, 7.031, 19.411], [6.038, 2.952, 15.381], [0.811, 7.351, 19.394], [8.412, 5.763, 18.194], [5.657, 2.033, 23.427], [2.571, 5.773, 13.283], [7.848, 1.247, 16.154], [1.714, 7.288, 23.068], [1.709, 0.287, 23.063], [4.434, 5.458, 19.827], [4.298, 9.034, 21.957], [8.104, 5.531, 23.489], [9.542, 2.038, 21.955], [9.725, 1.894, 19.779], [10.914, 9.046, 23.449], [4.292, 2.034, 21.95], [1.838, 5.581, 19.575], [9.791, 5.691, 19.75], [4.712, 8.691, 16.234], [8.646, 1.703, 17.914], [9.866, 8.959, 19.933], [6.954, 3.782, 23.057], [0.847, 0.509, 19.283], [9.551, 9.038, 21.969], [3.183, 7.286, 21.673], [5.532, 3.74, 19.328], [2.044, 0.14, 17.471], [1.977, 9.094, 19.472], [1.364, 1.294, 16.197], [4.284, 3.798, 17.701], [8.76, 3.274, 14.914], [0.42, 3.955, 12.111], [0.193, 5.584, 14.487], [5.591, 6.665, 14.208], [4.222, 7.147, 18.102], [6.935, 5.305, 19.494], [10.45, 8.481, 15.132], [10.642, 2.124, 17.278], [4.198, 10.025, 13.549], [3.71, 6.806, 14.122], [3.507, 0.177, 12.072], [2.656, 2.473, 15.923], [0.665, 8.874, 12.693], [1.734, 5.088, 11.906], [7.92, 5.402, 13.496], [5.148, 7.036, 16.415], [9.094, 4.948, 14.69], [5.75, 9.408, 13.054], [8.901, 5.899, 16.183], [8.787, 9.083, 18.545], [3.288, 8.517, 13.87], [0.926, 8.113, 11.169]]}, "run_times": ["melt and quench of 2 cells with the learned potential PET-MAD, 64 runs (168 atoms): 2,478 to 6,967 s each on 4 vCPUs (AMD EPYC, Intel Xeon).", "r²SCAN relaxation, 127 runs (168 atoms): 91 to 1,007 s each on 16 vCPUs (AMD EPYC, Intel Xeon).", "HSE06 single point, 4 runs (168 atoms): 656 to 1,028 s each on 16 vCPUs (AMD EPYC, Intel Xeon)."]}